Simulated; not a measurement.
{"step": "Cu(P(CH3)3)(Cp)* → Cu(Cp)* + P(CH3)3*", "covered_by": "(Cp)*, 6 in the cell, or 3.3 a nm²", "abbreviations": {"Cp": "cyclopentadienyl, C5H5"}, "face": "θ-CuAl₂(001)", "about": "Part of a network of reactions for the thermal atomic layer deposition of CuAl2 on itself. The slab was cut from the crystal at rev-vdW-DF2's lattice (a = 6.044, c = 4.870 Å), and is 7.1 Å thick, with its lowest 55% of atoms held and Al outermost. In rev-vdW-DF2 it had the lowest surface energy of 29 endings of 9 low-index faces that aren't polar, each in its smallest cell, at chemical potentials midway between those of the film's equilibria with its two neighbouring solids. In rev-vdW-DF2's tests of this slab with Cl, CO and an adatom, a finer k-mesh than the energies' moved an energy of adsorption by up to 0.07 eV (5.8%), a wider cell (where the site was the same) by 0.02 eV (1.8%), and more held layers by 0.10 eV (8.0%), where the percentages are of those energies' mean size. The film is taken to be this form of the crystal, though it may grow in another, or be amorphous.", "method": "Plane-wave PAW DFT in our DFT code. rev-vdW-DF2 made the structures and vibrations, from starts that learned potentials proposed, and r²SCAN+rVV10, optB88-vdW and RPBE are single points on those structures. optB88-vdW is close kin to rev-vdW-DF2, so their agreement shows little. RPBE has no dispersion, so it binds large fragments too weakly, to the slab and to each other. A star marks what is adsorbed. Energies are electronic, with no zero-point energy unless they say so. PET-MAD ran with D3 dispersion. The slab is Al80Cu30, with its lowest 60 atoms held, in a cell of 1.83 nm² by 27.5 Å, with a dipole correction. Its k-mesh is 2×2 shifted for structures and 3×3 for energies, which are extrapolated from a Gaussian smearing of 0.2 eV. Each energy had a search for lower electronic states. rev-vdW-DF2's also tested for a magnet, and the other methods have spin only where it found one. In a bond or a structure the slab's atoms are marked (s) and the layer's (l), and z is from the slab's highest atom under the layer alone. Atoms count as bonded within 1.22 times the sum of their covalent radii plus 0.1 Å, and hollows of different stacking aren't told apart. Wavenumbers are with the slab held still, so by the reduced mass the stretch of a bond to one of its atoms is too low, by up to about half where that atom is much the lighter. The layer is held still too, so the stretch of a heavy atom's bond to one of its light atoms can be several times too low. The layer's copies are spectators, and whatever the equation names is added to them. Every structure has that same count, which stay whole on the slab but are arranged anew, and its energy is taken against the layer alone, as its own search arranged it, which needn't be the lowest way. What is added can squeeze the spectators into the rest of a small cell, which can cost more than on a wide face at this coverage. Only a metal atom that is added, bare or in a complex, may bond to spectators, and not if one of its ligands is their like. Any other bond to one counts as another species, and so as another step. Whether such a layer would form, or last at a process's temperature, isn't tested here. Each reactant and product is at its lowest found, in a cell of its own with the whole layer. But Cu(P(CH3)3)(Cp)* was sought by landing the free molecule, so a lower form may lie behind a barrier. A path may pass through such a form, and the values still count from the given one.", "the_layer_alone_in_rev-vdW-DF2": {"copies_by_their_bonds": {"C to 1 Al (×3)": 3, "C to 1 Al": 2, "C to 1 Al (×2)": 1}}, "search": "The learned potential PET-MAD began 18 scans and 40 guesses with the bonds half made, tried tops in 80 further arrangements of the spectators, and refined the lowest. Another search began from a low pose of Cu(P(CH3)3)(Cp)* that DFT had relaxed. DFT tried only the lowest few paths, and a lower one may exist. Moves between sites, of the spectators too, are taken to be faster than the step.", "known_errors": ["Against 15 barriers of small molecules on Ru, Rh, Ir and NiAl, derived from measurements (three are those of functionals that match molecular beams, one of them RPBE), the mean absolute error was 0.41 eV (46% of the mean size) in rev-vdW-DF2, 0.50 (55%) in r²SCAN+rVV10, 0.35 (39%) in optB88-vdW and 0.16 (18%) in RPBE. On average rev-vdW-DF2 put the 7 from the gas 0.56 eV (77%) too low, the 5 splittings on the surface 0.29 eV (31%) too low and the 3 recombinations 0.28 eV (22%) too high. In rev-vdW-DF2, 29 differences between them of over 0.2 eV (0.87 on average) were 58% off, and 86% had the right sign. So rev-vdW-DF2 missed our pass mark (0.2 eV and 25%, with differences under 50% off and 85% right in sign). RPBE met it. Trends between faces are barely tested. No measured case had a halogen, a precursor or a large ligand, or was on Mo or a silicide.", "In all 26 whole reactions that were checked against tabulated enthalpies (of metal halides, carbonyls and RuO₄), all four methods put the way from the gaseous precursor to the film too far uphill, by a mean 1.6 to 1.9 eV a molecule (47% to 57% of the mean size). Their spread doesn't show this error, and how it's shared among the steps is unknown.", "That check is of clean faces. Among spectators only two values were checked, water's binding among O on Ru and CO's barrier to burning among O on Rh (with 0.44 of a layer, against the measured 0.5), and the mean absolute error was 0.18 eV (20% of the mean size) in rev-vdW-DF2, 0.33 (37%) in r²SCAN+rVV10, 0.18 (21%) in optB88-vdW and 0.27 (30%) in RPBE. These are too few for a pass.", "A lower arrangement may exist. A fragment that is no step's reactant has seldom had such a start.", "Of 161 random states and tops on covered faces, a search twice as long from another seed found one lower by over 0.1 eV for 29 (18%), by 1.12 eV at most, and only a higher one for 25. It found one for 1 of the 2 that had none.", "In 14 random cases with no spin in the narrower cells, VASP's r²SCAN+rVV10 gave the saddles' heights over their two ends within 0.008 eV of this program's on average (1.0% of their mean size), and 0.04 eV at worst."], "outcome": "The top is a saddle that was converged on DFT's forces, with a negative curvature along its mode. DFT relaxations from its two sides gave the structures before and after it. Those could stop at 0.05 eV/Å, so either may be a shelf and no true minimum.", "top_above_the_reactants_eV": {"covered": {"r²SCAN+rVV10": 1.33, "optB88-vdW": 1.13, "RPBE": 2.25}, "clean": {"rev-vdW-DF2": 0.35, "r²SCAN+rVV10": 0.39, "optB88-vdW": 0.36, "RPBE": 0.41}}, "top_above_the_free_molecule_eV": {"covered": {"r²SCAN+rVV10": 0.62, "optB88-vdW": 0.14, "RPBE": 2.75, "signs": "agree"}, "clean": {"rev-vdW-DF2": -1.41, "r²SCAN+rVV10": -1.39, "optB88-vdW": -1.58, "RPBE": -0.05}}, "rise_of_the_top_from_the_clean_face_eV": {"r²SCAN+rVV10": 2.01, "optB88-vdW": 1.72, "RPBE": 2.8, "signs": "agree"}, "rates": {"about": "By transition-state theory, at kT/h over the highest in free energy of the top and the two sides, with no tunnelling, diffusion or count of equivalent paths. Where two fragments meet, a constant is per site, and is to be multiplied by both coverages. The adsorbate's atoms vibrate harmonically on a rigid slab, with imaginary modes and those under 50 cm⁻¹ raised to that, which understates the entropy of what is loosely bound. They leave out the layer's own vibrations and the entropy of its arrangements. The products apart have no energy here, so no rise to them is counted.", "°C": [200, 300, 400], "forward": {"rev-vdW-DF2_zero_point_change_to_the_top_eV": -0.01, "rev-vdW-DF2_prefactor_over_the_top_at_300_°C_per_s": "2.1e+11", "log10_rate_constant_per_s": {"rev-vdW-DF2": [-2.3, 0.0, 1.7], "r²SCAN+rVV10": [-2.7, -0.3, 1.5], "optB88-vdW": [-0.6, 1.5, 3.0], "RPBE": [-12.5, -8.4, -5.4], "range": [11.9, 9.9, 8.4], "range_without_RPBE": [2.1, 1.8, 1.5]}}, "from_the_gas": {"about": "Of an ideal gas that is trapped at every collision, and then either leaves or takes this step, on 15 sites a nm². It assumes a free way to where the path begins, which may be a ready hole in the layer, so the real chance may be orders of magnitude lower.", "collisions_per_site_and_s_at_10_Pa": [5600.0, 5100.0, 4700.0], "log10_chance_per_collision_if_the_way_in_is_free": {"rev-vdW-DF2": [-12.9, -11.7, -10.7], "r²SCAN+rVV10": [-13.2, -11.9, -11.0], "optB88-vdW": [-8.1, -7.7, -7.4], "RPBE": [-35.9, -30.6, -26.9], "range": [27.8, 22.9, 19.5], "range_without_RPBE": [5.1, 4.2, 3.6]}}}, "in_rev-vdW-DF2": {"apart": {"Cu(P(CH3)3)(Cp)*": "it lies clear of the slab"}, "along_the_path": {"before": {"eV_against_the_top_on_the_structures_mesh": -0.47, "parting_Cu1–P6_Å": 2.34, "bonded": "Cu to 3 Al"}, "top": {"eV_against_the_top_on_the_structures_mesh": 0.0, "parting_Cu1–P6_Å": 3.66, "bonded": "Cu to 3 Al"}, "after": {"eV_against_the_top_on_the_structures_mesh": -0.85, "parting_Cu1–P6_Å": 5.44, "bonded": "Cu to 3 Al"}}, "at_the_top": {"bonds_to_the_slab_Å": {"Cu1–Al(s)": [2.42, 2.44, 2.68]}, "own_bonds_Å": {"C2–P6": 1.85, "P6–C7": 1.85, "P6–C11": 1.85, "Cu1–C15": 2.12, "Cu1–C17": 2.15, "C15–C17": 1.45, "C17–C19": 1.41, "C19–C21": 1.42, "C15–C23": 1.44, "C21–C23": 1.39}, "bader_charge_e": -0.98, "bader_charges_e": {"Cu1": -0.62, "C2": -0.5, "P6": 1.41, "C7": -0.5, "C11": -0.48, "C15": -0.2, "C17": -0.17, "C19": -0.06, "C21": -0.04, "C23": -0.06}, "work_function_eV": {"the_layer_alone": 4.12, "with_it": 4.2}, "wavenumbers_cm-1": "34i 53 56 66 69 76 81 109 115 122 140 149 160 175 243 264 267 283 297 327 331 579 596 626 680 691 726 728 768 778 808 809 813 815 825 879 924 925 929 974 995 1044 1057 1113 1231 1256 1258 1280 1308 1338 1398 1403 1408 1408 1411 1422 1429 1447 2912 2917 2933 2991 3001 3006 3007 3011 3038 3089 3107 3129 3131 3150", "to_the_nearest_spectators_Å": ["H18–H(l) 2.03", "H18–C(l) 2.47", "C2–H(l) 2.56"], "structure_Å": "Cu1 0.00 0.00 1.49; C2 3.54 -0.33 3.67; H3 4.45 -0.33 4.29; H4 2.90 -1.18 3.97; H5 3.82 -0.49 2.62; P6 2.53 1.20 3.86; C7 3.76 2.58 3.72; H8 4.10 2.70 2.68; H9 3.24 3.51 4.01; H10 4.64 2.43 4.36; C11 2.40 1.20 5.70; H12 3.40 1.17 6.16; H13 1.83 0.33 6.05; H14 1.88 2.11 6.04; C15 -1.78 0.07 2.64; H16 -2.70 0.02 2.05; C17 -1.00 -1.09 3.05; H18 -1.11 -2.11 2.69; C19 -0.32 -0.73 4.24; H20 0.34 -1.40 4.80; C21 -0.67 0.60 4.58; H22 -0.30 1.15 5.44; C23 -1.53 1.10 3.61; H24 -1.97 2.09 3.60; Al(s) 0.77 2.01 -0.09; Al(s) -1.55 0.41 -0.31; Al(s) 1.50 -0.61 -0.33; H(l) -2.99 -2.44 2.00; C(l) -0.62 -4.52 2.63; H(l) 5.51 0.91 2.59"}}, "notes": ["Cu(P(CH3)3)(Cp)* is bound differently on the clean face (Cu to 3 Al; C to 1 Al), so the two faces' values are of unlike states.", "In RPBE the reactant lies above the free molecule at this structure, so barriers and rates from that state mean little there."], "run_times": ["a search for a fragment's layers with the learned potential PET-MAD (260 atoms): 10,960 s on 16 vCPUs (AMD EPYC).", "anneals by molecular dynamics, and relaxations with a learned potential, and not DFT (170 atoms): 39 s on one shared H100.", "relaxations with a learned potential, and not DFT (170 atoms): 2 s on one shared H100.", "rev-vdW-DF2 relaxation of a slab in our DFT code, 5 runs (170 atoms): 253 to 630 s each on 16 vCPUs (AMD EPYC, Intel Xeon).", "rev-vdW-DF2 single point on a slab in our DFT code, with a search for lower electronic states, 3 runs (170 atoms): 78 to 328 s each on 16 vCPUs (AMD EPYC, Intel Xeon).", "a search for a fragment's poses with the learned potential PET-MAD (134 atoms): 1,659 s on 16 vCPUs (Intel Xeon).", "a search for a step's saddles with the learned potential PET-MAD, 3 runs (134 to 194 atoms): 1,546 to 8,479 s each on 16 vCPUs (AMD EPYC, Intel Xeon).", "a search for a fragment's poses among spectators with the learned potential PET-MAD (194 atoms): 4,506 s on 16 vCPUs (Intel Xeon).", "rev-vdW-DF2 search for a saddle and its ends in our DFT code, with the learned potential PET-MAD choosing the steps, 2 runs (194 atoms): 1,368 to 4,768 s each on 16 vCPUs (Intel Xeon).", "r²SCAN+rVV10 single point on a slab in our DFT code, with a search for lower electronic states, 2 runs (170 to 194 atoms): 218 to 888 s each on 16 vCPUs (AMD EPYC, Intel Xeon).", "optB88-vdW single point on a slab in our DFT code, with a search for lower electronic states, 2 runs (170 to 194 atoms): 145 to 169 s each on 16 vCPUs (Intel Xeon).", "RPBE single point on a slab in our DFT code, with a search for lower electronic states, 2 runs (170 to 194 atoms): 87 to 242 s each on 16 vCPUs (AMD EPYC, Intel Xeon).", "a run of our DFT code that needed more memory (194 atoms): 292 s on 16 vCPUs (AMD EPYC).", "rev-vdW-DF2 single point on a slab in our DFT code, with a search for lower electronic states (194 atoms): 171 s on 32 vCPUs (AMD EPYC).", "rev-vdW-DF2 force constants of an adsorbate by finite differences in our DFT code, 4 runs (194 atoms): 1,294 to 3,458 s each on 16 vCPUs (AMD EPYC, Intel Xeon)."]}